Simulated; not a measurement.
{"formula": "Ca2CoNi3Ge4", "space_group": "P-4m2", "property": "plasma frequency and Fermi velocity", "method": {"name": "r²SCAN", "program": "The DFT code and BoltzTraP2 26.3.1", "known_error": "In our tests on 28 metals, its plasma frequencies missed the measured ones by 13% in the median and were mostly too high, most of all in the magnets Fe and FeSn, at 1.7 and 2.6 times the measured."}, "notes": ["BoltzTraP2 interpolated the bands from 3159 irreducible k-points. The sums over the Fermi surface are at 300 K, without spin–orbit coupling. The plasma frequency is Drude's, unscreened. All electrons are taken to have one mean free path λ, which isn't calculated. Correlations that make electrons heavier are left out.", "These are the figures of the magnetic order that is given, and can change much with that order.", "The remaining notes are on the crystal's structure and ground state.", "r²SCAN puts the magnetic metals Cr, Fe and Co too low in energy beside many of their compounds, so one that has been made can seem unstable, most of all where that element is among its competing phases.", "r²SCAN can give a metal moments that are too large, or that the real one lacks, and can choose the wrong order."], "values": {"plasma_frequency_eV": 3.54, "rms_fermi_velocity_1e5_m_per_s": 4.25, "resistivity_times_mean_free_path_1e-16_ohm_m2": 17.4, "lowest_plasma_frequency_eV": 2.65, "highest_plasma_frequency_eV": 3.91, "resistivity_times_mean_free_path_along_best_axis_1e-16_ohm_m2": 14.2, "resistivity_times_mean_free_path_along_worst_axis_1e-16_ohm_m2": 31.7}, "structure": {"cell": {"a": 4.061, "c": 9.764}, "sites": [["Ca", "2g", 0, 0.5, 0.2488], ["Co", "1a", 0, 0, 0], ["Ni", "1b", 0.5, 0.5, 0], ["Ni", "2g", 0, 0.5, 0.6278], ["Ge", "1c", 0.5, 0.5, 0.5], ["Ge", "1d", 0, 0, 0.5], ["Ge", "2g", 0, 0.5, 0.8744]], "relaxed_in": "r²SCAN", "starting_structure": "a calculated one from the Alexandria database"}, "ground_state": {"method": "r²SCAN", "program": "dft", "energy_above_hull_meV_per_atom": 29, "magnetic_order": "antiferromagnetic"}, "notes_on_the_results": {"notes": ["The plasma frequency is 3.91 eV in the ab plane and 2.65 along c, with a root mean square of 3.54. On their own k-mesh, these sums have 0.43 states per eV and atom at the Fermi level.", "The resistivity times λ is 14.2 × 10⁻¹⁶ Ω m² in the ab plane and 31.7 along c, with a harmonic mean of 17.4.", "The remaining notes are on the crystal's structure and ground state.", "The crystal lies 29 meV per atom above another structure of this formula, one from our own calculations in space group P-4m2 too but with its atoms arranged differently."]}, "run_times": {"this_property": ["r²SCAN single point with band energies, 21 runs (20 atoms, 288 k-points, spin-polarised): from 54 s (bands at 30 k-points) to 5.2 min (bands at 395 k-points) on 16 vCPUs (AMD EPYC), summing to 72 min.", "BoltzTraP2, band interpolation and Boltzmann transport, 6 runs (20 atoms, 18 bands): from 3 s (30 irreducible k-points) to 1.8 min (3,159 irreducible k-points) on 4 vCPUs (AMD EPYC), summing to 2.3 min.", "Together these used 19 vCPU-hours."]}}